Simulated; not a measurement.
{"formula": "Zr3CoCu2", "space_group": "Cmmm", "property": "electric field gradients and quadrupole couplings", "method": {"name": "r²SCAN", "program": "dft", "known_error": "In our tests on 74 crystals, none a known magnet or with a U, 83 quadrupole couplings lay typically 10% from the measured ones, but small ones can be far off, and in four salts with nearly degenerate d orbitals Fe's Mössbauer splittings were mostly 1.6 to 3 times too large."}, "notes": ["The gradients are for atoms at rest. Vzz is the tensor's principal value of largest size. A coupling is the size of eQVzz/h, for the isotope's tabulated quadrupole moment Q (Stone, IAEA, INDC(NDS)-0833, 2021). A site's number counts its element's sites in the structure's order.", "The gradients are those of the magnetic state, whose order, uneven filling of the orbitals or slight distortion can give a site a gradient or an asymmetry that the structure's symmetry forbids. Where it makes a site's atoms differ, the largest is given. An NQR line leaves out the hyperfine field of that order, which would split it.", "The remaining notes are on the crystal's structure and ground state.", "r²SCAN puts the magnetic metals Cr, Fe and Co too low in energy beside many of their compounds, so one that has been made can seem unstable, most of all where that element is among its competing phases.", "r²SCAN can give a metal moments that are too large, or that the real one lacks, and can choose the wrong order."], "caution": "Some of these results are doubtful; see the notes after them.", "values": {"sites": {"Zr1": {"Vzz_1e21_V_per_m2": -2.28, "asymmetry": 0.89, "isotope": "91Zr", "quadrupole_coupling_size_MHz": 9.72, "highest_NQR_line_MHz": 2.62}, "Zr2": {"Vzz_1e21_V_per_m2": 1.18, "asymmetry": 0.37, "isotope": "91Zr", "quadrupole_coupling_size_MHz": 5.01, "highest_NQR_line_MHz": 1.46}, "Co": {"Vzz_1e21_V_per_m2": -0.87, "asymmetry": 0.84, "isotope": "59Co", "quadrupole_coupling_size_MHz": 8.85, "highest_NQR_line_MHz": 1.75}, "Cu": {"Vzz_1e21_V_per_m2": 0.15, "asymmetry": 0.62, "Vzz_axis": "along c", "isotope": "63Cu", "quadrupole_coupling_size_MHz": 0.807, "highest_NQR_line_MHz": 0.429}}}, "structure": {"cell": {"a": 4.612, "b": 13.746, "c": 3.235}, "sites": [["Zr", "2a", 0, 0, 0], ["Zr", "4i", 0, 0.3373, 0], ["Co", "2c", 0.5, 0, 0.5], ["Cu", "4j", 0, 0.1705, 0.5]], "relaxed_in": "r²SCAN", "starting_structure": "a calculated one from the Alexandria database"}, "ground_state": {"method": "r²SCAN", "program": "dft", "energy_above_hull_meV_per_atom": 39, "magnetic_order": "ferrimagnetic"}, "notes_on_the_results": {"notes": ["At Cu, a coarser mesh of k-points changes the gradient by 16%.", "By Löwdin's projections, Cu's d orbitals hold 9.65 electrons, and dxy + dx²−y² − (dxz + dyz)/2 − dz² is 0.00, with z along the axis of Vzz. These counts move charge from anions to cations, so they compare only between sites with like neighbours, and to about 0.03 electron. A positive imbalance makes Vzz more positive, but uneven p orbitals, which aren't counted, often outweigh it.", "At Zr1, Zr2 and Co, a coarser mesh of k-points may change the gradient by up to a quarter, or by 0.04 × 10²¹ V/m² where it is small.", "Where the asymmetry is near 1, Vzz's sign and axis say little."]}, "run_times": {"this_property": ["r²SCAN single point with electric field gradients, 2 runs (6 atoms, spin-polarised): 54 s (1,800 k-points) and 98 s (3,900 k-points) on 16 vCPUs (AMD EPYC).", "r²SCAN single point (6 atoms, 864 k-points, spin-polarised): 1.9 min on 4 vCPUs (AMD EPYC).", "Together these used 48 vCPU-minutes."]}}